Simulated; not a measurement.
{"formula": "LaY3Mo4O14", "space_group": "P-1", "property": "band gap", "method": {"name": "HSE06, without phonons or spin–orbit coupling", "program": "dft", "known_error": "In our one test on a magnet of a 4d or 5d metal HSE06's gap was about 2 eV wider than the measured one, and in 44 magnetic insulators of 3d metals it missed by 0.7 eV on average."}, "notes": ["The least direct gap is taken within one spin.", "HSE06's band edges were sought on its k-mesh, at points where the ground state's bands lie at or near their edges, and where its own levels pointed to a narrower gap. So a place that symmetry doesn't fix is usually taken from those bands, and is only rough.", "An atomic sphere holds only a third to three quarters of a 4d or 5d ion's spin.", "Coordinates of k are in the reciprocal axes of the conventional cell.", "The remaining notes are on the crystal's structure and ground state.", "The gap in r²SCAN+U may be too narrow, but a U on Mo or W can also open a gap in a crystal that is really a metal.", "r²SCAN+U can choose the wrong magnetic order, or give one to a crystal that really has none.", "With a U, an order of the d orbitals can distort a crystal far more than it really does."], "caution": "Some of these results are doubtful; see the notes after them.", "structure": {"cell": {"a": 7.306, "b": 7.318, "c": 7.346, "alpha": 60.28, "beta": 60.43, "gamma": 60.16}, "sites": [["La", "1a", 0, 0, 0], ["Y", "1b", 0, 0, 0.5], ["Y", "1f", 0.5, 0, 0.5], ["Y", "1g", 0, 0.5, 0.5], ["Mo", "1c", 0, 0.5, 0], ["Mo", "1d", 0.5, 0, 0], ["Mo", "1e", 0.5, 0.5, 0], ["Mo", "1h", 0.5, 0.5, 0.5], ["O", "2i", 0.1306, 0.1297, 0.611], ["O", "2i", 0.1591, 0.1706, 0.0891], ["O", "2i", 0.1662, 0.5694, 0.1029], ["O", "2i", 0.1668, 0.5897, 0.6592], ["O", "2i", 0.4082, 0.8414, 0.3282], ["O", "2i", 0.4191, 0.8317, 0.9139], ["O", "2i", 0.4253, 0.3999, 0.3411]], "relaxed_in": "r²SCAN+U (U = 2.7 eV on Mo)", "starting_structure": "a guess, made by putting other elements into another crystal's structure, and relaxing or resizing it with learned potentials"}, "values": {"band_gap_eV": 0.84, "gap_type": "indirect", "valence_top_at": "near k = (0.2, −0.39, 0.06)", "conduction_bottom_at": "Γ", "least_direct_gap_eV": 1.13, "least_direct_gap_at": "near k = (0.12, −0.3, 0.06)", "sizes_of_the_largest_moments_within_atomic_spheres_μB": {"Mo": 1.14}}, "ground_state": {"method": "r²SCAN+U", "program": "dft", "energy_above_hull_meV_per_atom": 2, "band_gap_eV": 0.71, "magnetic_order": "ferromagnetic"}, "notes_on_the_results": {"notes": ["Both edges belong to the majority spin.", "HSE06 can hold up moments and open a false gap in a compound of a 4d or 5d metal that is really a metal, as many ruthenates and molybdates are.", "The remaining notes are on the crystal's structure and ground state.", "The crystal's relaxation began in space group R-3m with 22 atoms in the primitive cell, and didn't keep that symmetry.", "The gap depends on the magnetic order: on the k-points of the final runs in r²SCAN+U, an order with opposed spins at +9.6 meV per Mo has a gap about 0.4 eV wider than the given order's."]}, "run_times": {"this_property": ["HSE06 single point with band energies, 2 runs (22 atoms, 3×3×3 k-mesh, bands at 10 k-points, spin-polarised): 78 to 81 s each on 16 vCPUs (AMD EPYC).", "PBEsol+U single point, 2 runs (22 atoms, 12 k-points, spin-polarised): 11 to 13 s each on 4 vCPUs (AMD EPYC).", "PBEsol+U search for the lowest filling of the orbitals (22 atoms, 12 k-points, spin-polarised, light settings): 2.8 min on 4 vCPUs (AMD EPYC).", "Together these used 55 vCPU-minutes."]}}